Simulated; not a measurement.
{"formula": "PbIr4S8", "space_group": "C2", "property": "relaxed structure and formation energy", "method": {"name": "r²SCAN", "program": "our DFT code", "known_error": "On compounds other than oxides and halides in our tests, it missed measured formation enthalpies by 0.06 eV per atom and volumes by 1.6% on average. Its competing phases and elements may have used any of our builds. Put on one zero, their energies agreed within 0.13 meV per atom in nine of ten, but about one magnetic run in fifty ended in another state."}, "notes": ["A learned potential took the relaxation's first steps, and DFT finished it. No distortion of lower symmetry was looked for, except any that an order of spins or orbitals brings, so the crystal may be unstable against one.", "The values with spin–orbit coupling rest on a further run, with no atom moved. All the others leave it out. In our tests on six compounds, our DFT code and VASP differed by 0.01 eV per atom on average in the coupling's effect on the formation energy. The states at the Fermi level that it has with the coupling are averaged over about 0.1 eV.", "The hull is built from a list of measured and predicted phases of these elements, in the same method. Most of those were relaxed by a learned potential and then loosely by DFT, which in a few left the potential's cell as it was.", "In our tests the cohesive energies of 22 transition metals missed by 0.4 eV per atom on average, and a compound carries its elements' errors in proportion.", "Without spin–orbit coupling, which lowers free atoms of Tl, Pb, Bi and Po, the cohesive energy is too high.", "A label such as Ir1 counts that element's sites, in the structure's order.", "The crystal's structure is within 0.1 Å of space group C2/m.", "The formation energy is relative to fcc Pb, fcc Ir and orthorhombic S₈.", "Without spin–orbit coupling, the gap in r²SCAN of a compound of Pb, Bi or Po can be far wider than the real one, as it is in PbTe and Bi₂Te₃."], "caution": "Some of these results are doubtful; see the notes after them.", "values": {"formation_energy_eV_per_atom": -0.564, "energy_above_hull_meV_per_atom": 0, "cohesive_energy_eV_per_atom": 4.79, "band_gap_eV": 0.1, "gap_is_direct": false, "least_direct_gap_eV": 0.74, "density_g_per_cm3": 8.67, "volume_Å3_per_atom": 18.16, "magnetic_order": "none", "formation_energy_with_spin_orbit_eV_per_atom": -0.548, "band_gap_with_spin_orbit_eV": 0.0, "states_at_fermi_level_with_spin_orbit_per_eV_per_atom": 0.11, "dimensions_of_bonding": 3, "is_polar": false, "nearest_neighbours_Å": {"Ir–S": 2.31, "Pb–S": 2.91}, "neighbours": {"Pb": "8 S at 2.91 to 3.33 Å and 2 Pb at 3.59 Å", "Ir1 and Ir2": "6 S at 2.31 to 2.41 Å [IrS₆ octahedron, angles 81 to 100°]", "S1": "3 Ir (1 at 2.34 and 2 at 2.36 Å) and 2 Pb at 3.28 and 3.33 Å", "S2": "3 Ir (1 at 2.31 and 2 at 2.34 Å) and 1 S at 2.41 Å", "S3 and S4": "3 Ir at 2.38 to 2.41 Å and 1 Pb at 2.91 to 3.08 Å"}, "shortest_distances_of_other_pairs_Å": {"Ir–Ir": 3.59, "Pb–Ir": 3.8}, "lowest_mixture_of_other_formulas": [{"formula": "IrS2", "space_group": "Pnma", "share_of_atoms": 0.462, "formation_energy_eV_per_atom": -0.52, "structure_is_from": "the Materials Project"}, {"formula": "Ir2S3", "space_group": "Pbcn", "share_of_atoms": 0.385, "formation_energy_eV_per_atom": -0.505, "structure_is_from": "the Materials Project"}, {"formula": "PbS", "space_group": "Fm-3m", "share_of_atoms": 0.154, "formation_energy_eV_per_atom": -0.666, "structure_is_from": "the Materials Project"}], "energy_above_that_mixture_meV_per_atom": -28}, "structure": {"cell": {"a": 15.302, "b": 3.587, "c": 10.597, "beta": 125.75}, "sites": [["Pb", "2a", 0, 0, 0], ["Ir", "4c", 0.1318, 0.5135, 0.4603], ["Ir", "4c", 0.1554, 0.0137, 0.8226], ["S", "4c", 0.0394, 0.5136, 0.7753], ["S", "4c", 0.0961, 0.0135, 0.5658], ["S", "4c", 0.1747, 0.0135, 0.3543], ["S", "4c", 0.2193, 0.0137, 0.0884]], "relaxed_in": "r²SCAN", "before_relaxation": {"source": "a guess, made by putting other elements into another crystal's structure, and relaxing or resizing it with learned potentials", "space_group": "C2", "cell": {"a": 15.35, "b": 3.589, "c": 10.589, "beta": 125.59}, "sites": [["Pb", "2a", 0, 0, 0], ["Ir", "4c", 0.1312, 0.612, 0.4605], ["Ir", "4c", 0.1552, 0.1154, 0.8214], ["S", "4c", 0.0391, 0.6158, 0.7732], ["S", "4c", 0.0955, 0.1129, 0.5653], ["S", "4c", 0.1754, 0.1108, 0.355], ["S", "4c", 0.2193, 0.1148, 0.0873]]}}, "notes_on_the_results": {"notes": ["With a gap as narrow as this crystal's, r²SCAN can put the wrong valley lowest, as it does in Ge.", "Through its 8 S, Pb shares faces with 2 Ir, edges with 2 Pb and 4 Ir, and corners with 10 Ir. Through its 6 S, Ir1 shares edges with 2 Pb and 4 Ir, and corners with 1 Pb and 4 Ir (Ir–S–Ir 117 to 121°). Through its 6 S, Ir2 shares a face with 1 Pb, edges with 4 Ir, and corners with 4 Pb and 4 Ir (Ir–S–Ir 117 to 121°).", "No lower state came from starting with parallel spins.", "The band gap is indirect, from a point near k = (0.03, 0.18, −0.03) to the zone-boundary point k = (0.5, 0.5, −0.5). The least direct gap lies at the zone-boundary point k = (0.5, 0.5, 0). Here k is in the reciprocal axes of the conventional cell.", "With spin–orbit coupling any gap is at most 0.01 eV."]}, "run_times": {"relaxation_and_ground_state": ["The learned potential PET-MAD, first guess at the structure, which DFT may not use (13 atoms): 16 s on 4 vCPUs (AMD EPYC).", "Our DFT code, r²SCAN single point, 3 runs (13 atoms): from 9 s (54 k-points) to 17 s (48 k-points, spin-polarised) on 4 vCPUs (AMD EPYC), summing to 39 s.", "Our DFT code, r²SCAN single point, 2 runs (13 atoms, 160 k-points, spin-polarised, light settings): 19 to 21 s each on 16 vCPUs (Intel Xeon).", "Our DFT code, r²SCAN relaxation, 3 runs (13 atoms): from 18 s (192 k-points, 2 steps) to 58 s (192 k-points, 11 steps) on 16 vCPUs (Intel Xeon), summing to 2.2 min.", "Our DFT code, r²SCAN single point with band energies, 2 runs (13 atoms, 96 k-points): 19 s (bands at 83 k-points) and 38 s (bands at 170 k-points) on 16 vCPUs (Intel Xeon).", "Our DFT code, r²SCAN single point with band energies (13 atoms, 96 k-points, bands at 30 k-points): 15 s on 4 vCPUs (AMD EPYC).", "Our DFT code, r²SCAN+SOC single point with band energies (13 atoms, 54 k-points, bands at 13 k-points): 17 s on 16 vCPUs (Intel Xeon).", "Our DFT code, r²SCAN+SOC single point with density of states (13 atoms, 81 k-points, 648-point k-mesh for the density of states): 2.7 min on 16 vCPUs (Intel Xeon).", "Together these used 1.9 vCPU-hours."]}}